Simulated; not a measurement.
{"formula": "Ba2SrIn2Bi4", "space_group": "C2/m", "property": "optical response and colour of a metal", "method": {"name": "r²SCAN+rVV10", "program": "dft", "known_error": "In our tests on 21 metals, its reflectance near 633 nm missed the measured one by 4 percentage points in the median, but by 19 to 28 in copper, TiN and AuAl₂, and in an earlier test by 38 in VN."}, "notes": ["The spectrum is that of independent particles, without local fields or spin–orbit coupling. The free electrons' damping isn't calculated, but taken as 0.1 eV. The transitions between bands are smeared by 0.1 eV, and their lifetimes, which would smooth peaks and dips, are left out.", "A reflectance is a flat surface's at normal incidence, and the colour is that of its mirror reflection in daylight. They and ε are means over polarisations. The film is free-standing and has that mean ε, and the sunlight is AM1.5G. The sphere is far smaller than the wavelength, and a value for a range is a mean over photon energy.", "The lowest plasmon is taken as the first energy at which ε₁ rises through zero with an ε₂ under 2, or under 5 if that zero is sharp. The strongest peak of energy loss can lie far higher. Over 8 eV ε₁ often grazes zero, so the plasmon can be many eV wide, and another zero could have counted. Its energy hasn't been tested against measurement."], "values": {"unscreened_plasma_energy_of_free_electrons_eV": 2.89, "least_unscreened_plasma_energy_over_polarisations_eV": 0.77, "polarisation_of_plasmon_and_onset": "in the direction in which the crystal conducts best", "lowest_plasmon_eV": 10.83, "interband_onset_eV": null, "reflectance_percent": {"450 nm": 49, "550 nm": 42, "633 nm": 41, "650 nm": 41}, "permittivity_at_633_nm": {"ε1": 9.9, "ε2": 14}, "interband_ε2": {"0.5 eV": 14, "0.75 eV": 9.7, "1 eV": 7.4, "1.25 eV": 8.8, "1.5 eV": 9.4, "2 eV": 13, "3 eV": 18, "5 eV": 5.7}, "colour_CIELAB": {"L*": 71, "a*": 1, "b*": -6, "C*": 6}, "sunlight_absorbed_by_an_opaque_piece_percent": 56, "daylight_through_a_10_nm_film_percent": 29, "width_of_hyperbolic_range_eV": 0.35, "absorption_of_a_small_sphere_in_water_um2_per_um3": {"400 to 700 nm": 11, "700 to 1350 nm": 6.0}, "mean_interband_ε2_from_800_to_2500_nm": 9.2}, "structure": {"cell": {"a": 17.301, "b": 5.227, "c": 7.636, "beta": 110.44}, "sites": [["Ba", "4i", 0.1333, 0, 0.6023], ["Sr", "2a", 0, 0, 0], ["In", "4i", 0.3359, 0, 0.9975], ["Bi", "4i", 0.2102, 0, 0.209], ["Bi", "4i", 0.4952, 0, 0.7144]], "relaxed_in": "r²SCAN+rVV10", "starting_structure": "a calculated one from the Alexandria database"}, "ground_state": {"method": "r²SCAN+rVV10", "program": "dft", "energy_above_hull_meV_per_atom": 0, "magnetic_order": "none"}, "notes_on_the_results": {"notes": ["The free electrons' plasma energy is 2.89 eV (3.6 along b, 3.4 along c and 0.8 perpendicular to the bc plane). The plasmon is given for light polarised in the direction in which the crystal conducts best. That polarisation's ε₁ first rises through zero at 0.89 eV, but with an ε₂ of 8.4 that is too damped to count as a plasmon. The lowest zero that is sharp, or has little loss, is the plasmon at 10.83 eV.", "Up to 8 eV, the mean ε₂ of the transitions between bands has a local peak of 19 at 2.8 eV. For light polarised in the direction in which the crystal conducts best, the ε₂ of the transitions between bands is already over 1 at 0.3 eV, the lowest energy that is looked at, so no onset is given. A clear window, in which it stays under 1 just above the plasmon, is looked for only where the plasmon lies under 5 eV.", "At 633 nm, by axis, ε is 6.5 + 13i at 24° from c, 11 + 11i along b and 12 + 16i at 45° from a. Depending on the polarisation, the reflectance runs from 35 to 49%, a contrast of 13 points by the unrounded values.", "Between 0.5 and 5 eV, a small sphere of it in water absorbs with its most prominent peak at 1.19 eV, where its cross-section for each volume is 6.7 μm² per μm³ and ε is −0.47 + 8.3i for the polarisation that absorbs most. By 5 eV that cross-section has risen further, to 95. The sphere's plasmon needs ε₁ near −3.5 and a small ε₂.", "From 0.3 eV, the lowest energy that is looked at, to 0.65 eV the crystal is hyperbolic: ε₁ is negative for one polarisation and positive for another, and in both larger in size than ε₂. The loss matters least at 0.33 eV, where ε is −86 + 40i along b and 15 + 4.1i perpendicular to the bc plane. Its upper end is set by the negative ε₁, and just beyond it ε is −12 + 12i along b.", "The remaining notes are on the crystal's structure and ground state.", "Spin–orbit coupling takes the ground state's density of states at the Fermi level from 0.20 to 0.24 per eV per atom."]}, "run_times": {"this_property": ["r²SCAN+rVV10 single point with independent-particle optics (9 atoms, 192 k-points, 96-point k-mesh for the optics, 160 bands, k·p interpolation between the k-points): 50 s on 16 vCPUs (AMD EPYC)."]}}